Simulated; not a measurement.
{"formula": "Fe2O3", "space_group": "Ia-3", "property": "magnetic ordering temperature, exchange couplings and magnons", "method": {"name": "r²SCAN linear response, with a classical Monte Carlo", "program": "The DFT code and UppASD 6.0.2", "known_error": "On insulators it came within a fifth of the measured ordering temperature for 10 of 16 in our first test, but within a quarter for only 3 of 11 in a second, where it gave 0.5 to 5 times the measured one."}, "notes": ["These values belong to the calculated collinear order, which may well not be the real one, and another order would have others.", "The spins are turned slightly, with all the electrons free to relax, and the energy is mapped on E = −Σ J e·e over pairs of unit vectors, so a positive J favours parallel spins.", "The response is on a k-mesh of 27 points, with 812 empty bands and a smearing of 0.05 eV.", "The response leaves out the U with which the crystal was relaxed.", "The model leaves out anisotropy, which can hold a collinear order against a small gain.", "The Curie–Weiss temperature is much rougher than an ordering temperature, and can have the wrong sign where couplings compete.", "The spins' sizes are as the DFT code shares out the whole cell's spin among its atoms, which gives them much of what they induce around them.", "A coupling's neighbours are the number of such pairs that an atom of its first site has, on average.", "With the same couplings, quantum spins S would have mean-field and Curie–Weiss temperatures (S + 1)/S times as large as these classical ones.", "For Cr, Mn, Fe and Ni, r²SCAN's couplings are about 1.1 to 1.7 times too strong (judging by Alaei et al., arXiv:2504.15764). Classical spins order too low, which partly hides that in the temperature.", "An element's sites are numbered as they come in the structure.", "The remaining notes are on the crystal's structure and ground state.", "A real form can lie above another if it is made at high pressure or temperature. DFT can also misrank two forms, as r²SCAN puts rutile above anatase, and hcp Co above bcc.", "In our tests on oxides, the gap in r²SCAN with a U missed measured ones by 0.5 eV on average, and was about as often too wide as too narrow.", "r²SCAN+U can choose the wrong magnetic order, or give one to a crystal that really has none."], "caution": "Some of these results are doubtful; see the notes after them.", "structure": {"cell": {"a": 9.422}, "sites": [["Fe", "8a", 0, 0, 0], ["Fe", "24d", 0.284, 0, 0.25], ["O", "48e", 0.0944, 0.1424, 0.6314]], "relaxed_in": "r²SCAN+U (U = 2.5 eV on Fe)", "starting_structure": "a calculated one from the Materials Project"}, "values": {"neel_temperature_K": null, "mean_field_temperature_K": null, "curie_weiss_temperature_K": -1100, "model_keeps_the_order": false, "magnon_bandwidth_meV": null, "mean_spins_as_shares_of_the_whole_spin_μB": {"Fe1": 4.4, "Fe2": 4.37}, "chief_couplings": [{"pair": "Fe1–Fe2", "distance_Å": 3.11, "neighbours": 6, "spins": "67% opposed", "J_meV": {"from": -13.5, "to": -5.9}}, {"pair": "Fe1–Fe2", "distance_Å": 3.56, "neighbours": 6, "spins": "67% opposed", "J_meV": {"from": -37.7, "to": -27.9}}, {"pair": "Fe2–Fe2", "distance_Å": 3.13, "neighbours": 4, "spins": "67% opposed", "J_meV": {"from": -11.3, "to": -4.7}}, {"pair": "Fe2–Fe2", "distance_Å": 3.58, "neighbours": 4, "spins": "67% opposed", "J_meV": -41.1}, {"pair": "Fe2–Fe2", "distance_Å": 4.75, "neighbours": 4, "spins": "33% opposed", "J_meV": {"from": -1.6, "to": -0.1}}, {"pair": "Fe1–Fe1", "distance_Å": 4.71, "neighbours": 4, "spins": "half opposed", "J_meV": -1.6}, {"pair": "Fe1–Fe1", "distance_Å": 4.71, "neighbours": 2, "spins": "parallel", "J_meV": -0.9}]}, "measured": ["Measured on Fe2O3 (hematite, R-3c): Curie-Weiss temperature -2000 K."], "ground_state": {"method": "r²SCAN+U", "program": "dft", "energy_above_hull_meV_per_atom": 39, "magnetic_order": "antiferromagnetic"}, "notes_on_the_results": {"notes": ["In this calculation it is an insulator.", "All of one atom's couplings add up to: Fe1 +120, Fe2 +119 meV. In such a sum each counts as positive where it favours this order. The model fades them out between 7 and 14 Å, and each sum is of the faded ones, though the chief couplings are given whole. Pairs that the crystal's symmetry relates have different couplings in this order, which no Heisenberg model on a rigid lattice would give. One cause may be that the order strains the cell, so that the pairs' lengths differ from those listed by up to 0.09 Å. The couplings are therefore averaged for all but the magnons, and then add up to: Fe1 +86.1, Fe2 +93.6 meV. In the model, parallel spins lie 188 meV per spin above this order, with the structure held.", "Cooled in UppASD, the model ends in a spiral or canted state, 2.4 meV per spin below this order. That gain is 5.0% of the cooled state's energy. In that state the Fe2–Fe2 pairs at 3.58 Å that are parallel in this order have a mean cosine of −0.36, and the Fe2–Fe2 pairs at 3.58 Å that are opposed in this order have a mean cosine of −0.36.", "In a classical Monte Carlo (UppASD) the cooled state orders at 115 K, against 375 K in mean field. Since that state isn't the collinear order that was calculated, neither of its temperatures is given as a value. Couplings from small turns may not hold so far from the calculated order, so they suggest only that turning some spins would lower it.", "The remaining notes are on the crystal's structure and ground state.", "The crystal lies 39 meV per atom above another structure of this formula, a measured one (COD 2101167) in space group R-3c.", "In its magnetic order, a distortion strains the crystal by up to 0.6% and shifts atoms by up to 0.04 Å, which is averaged out in the structure that is given."]}, "run_times": {"this_property": ["r²SCAN single point (80 atoms, 3×3×3 k-mesh, spin-polarised, light settings): 30 s on 16 vCPUs (AMD EPYC).", "r²SCAN single point with exchange couplings (80 atoms, 3×3×3 k-mesh, spin-polarised): 72 min on 32 vCPUs (AMD EPYC).", "UppASD, classical Heisenberg Monte Carlo temperature scan with the model's ground state and spin waves (32 spins and 6,840 couplings per cell, supercells of some thousands of spins): 45 s on 16 vCPUs (AMD EPYC).", "Together these used 39 vCPU-hours."]}}